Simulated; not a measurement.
{"title": "A matched pair for the selective deposition of Mo: Mo(CO)₆, with SiMe₃(NMe₂) as the inhibitor, on TiN(100) and on SiO₂", "precursor": "Mo(CO)₆ [hexacarbonylmolybdenum]", "inhibitor": "SiMe₃(NMe₂) [(dimethylamino)trimethylsilane]", "co-reactant": "H₂ [hydrogen]", "series": ["Selective deposition: each precursor, after SiMe₃(NMe₂) [(dimethylamino)trimethylsilane], on two surfaces. The first is bare TiN(100), and the second is amorphous SiO₂ with 4.1 OH per nm²", "Selective deposition: Mo(CO)₆ [hexacarbonylmolybdenum], after each inhibitor, on two surfaces. The first is bare TiN(100), and the second is amorphous SiO₂ with 4.1 OH per nm²"], "method": "Plane-wave PAW DFT, on periodic slabs. Learned potentials quenched any glass and proposed the poses and paths, and r²SCAN+rVV10 refined the lowest, so it gives the structures, bond lengths and charges. The other functionals' energies are single points on those structures, with hybrids only where the slab has a gap. A lower pose or path may exist, and only a few sorts of first reaction were searched. On a layer those were up to three sorts at what is left of the surface, and one attack on the inhibitor.", "known_errors": "Such calculations failed our test of whether they predict a measured selectivity. A kinetic rule, which we fixed beforehand, turned their energies into a call of growth on one surface, on the other, or with no selectivity. It was right for 22 of 50 published cases (44%), where always saying “no selectivity” is right for 25. Of the 25 selective cases it got 6 and had 3 backwards, and it called 9 of the other 25 selective. Where all the functionals agreed it was right for 19 of 38. On 24 further cases it got 11, as does that same guess. This tests the slabs, the energies and that rule together, and says nothing of any one energy's accuracy. The simpler comparisons of rates that are given here weren't tested themselves, and neither they nor the methods' agreement should be read as a forecast of whether or where a film grows. Each surface is one small, ideal patch, which is taken to stay as it is. A rate is that of the most reactive site that was found, however scarce, so a face with few such sites can seem as reactive as one with many. Steps, grain boundaries, dirt, later reactions, the precursor's decomposition in the gas and the growth of nuclei are left out, so a ratio of first steps' rates isn't a film's selectivity. This method's transition states missed our check against measurements: r²SCAN+rVV10 put 18 of 19, mostly of small molecules on silicon and metals, lower against the gas than experiments do, and was off by 0.38 eV on average (76% of their mean size, or 3.7 decades in a rate at 250 °C), and rev-vdW-DF2 by 0.30 eV (59%). A second check judged r²SCAN+rVV10's mean errors by pass marks that we fixed beforehand. Its measurements are mostly of small molecules, and its desorptions mostly of weakly bound ones, near 200 K. The 55 free-energy barriers to desorption from metals were 22% off, mostly too high, which passes, but is no better than guessing one value for all (rev-vdW-DF2 was 30% off, mostly too low, and misses). Without Au and Ag r²SCAN+rVV10's error is 32%, which would miss. The 31 on bare oxides and graphite were 18% off, which passes (rev-vdW-DF2 was 29% off, and misses). The 20 prefactors of desorption were 1.5 decades off, mostly too high, which only just passes, but is no better than guessing one value for all. The 16 free-energy barriers to a first reaction on metals were 26% off, mostly too low, which misses (rev-vdW-DF2 was 26% off, mostly too low, and misses). The 14 free-energy barriers to a layer's decomposition on metals were 51% off, mostly too high, which misses, and is no better than guessing one value for all (rev-vdW-DF2 was 50% off, and misses). The worst was four times too high, in a perfect layer that left its fragments no free site, and 3 more layers gave no value. The 10 chances that a precursor reacts at a collision were 4.2 decades off, too high in 8, which misses, and is no better than guessing one value for all (rev-vdW-DF2 was 4.0 decades off, too high in 8, and misses). About half of those references are our estimates from the dose that saturates a face, whereas the calculation is for its best site. The 12 chances that H₂ or CH₄ reacts at a collision with a metal were 1.6 decades off, too high in 12, which passes (rev-vdW-DF2 was 1.0 decades off, too high in 10, and passes). The 43 full layers' densities were 27% off, which misses. On metals the outcome was right for 42 of 43 molecules that react on heating, and 18 of 27 that leave whole, which misses. Another 5 of its slowest cases hadn't ended. No rate was checked for a precursor of Mo, Ru or Hf, on a native oxide, or for any precursor on a layer. The SiO₂ slab isn't in its lowest form. The values here count from the slab as it was prepared, unless they say otherwise.", "definitions": "Energies are electronic ones, in eV, with no zero-point term. A binding energy, a top and a reaction energy count from the surface and the molecule apart, and are negative where they lie lower. A reaction's top is its highest saddle, or what stands in for one, and its products may lie higher still. Its barrier is that top above the whole molecule's bound state, as it's given. No barrier was searched between that state and the gas or a path's start, so the desorption barrier is taken as the binding's size. A reaction's values are those of the site where its path was followed, and its product may lie lower at another. A table of the fastest reaction's rates takes each method's own fastest at each temperature. But on a layer each reaction's way in from the gas was followed too, and gives the top where it's the harder step. A layer's loss counts from the intact layer, with any co-reactant apart. It's that of one of the better-held molecules, so a weaker one may go sooner, and the last ones later. A method that has no value for it is given r²SCAN+rVV10's in the fates. Those and the uptakes are a freshly dosed layer's, before any co-reactant. A star marks what is bound to the surface, and ·H a molecule or ligand that has taken up a hydrogen.", "rates": {"about": "Rates are by transition-state theory, from each named method's energies on r²SCAN+rVV10's structures, with a value for each temperature. The spread is the range of the methods' logarithms. rev-vdW-DF2 and optB88-vdW are close kin, so their agreement shows little. Gases are ideal, with their translation, rigid rotation, symmetry number and spin. Calculated vibrations are r²SCAN+rVV10's harmonic ones, of the whole molecule and of the surface's light atoms that it engages. A small imaginary one counts as real, and any under 50 cm⁻¹ is raised to that. Estimated vibrations come from a rule of ours, which turns a gas's rigid motions into soft vibrations and is fitted to calculated ones, so their prefactors are only typical ones. On 919 calculated states, most of them outside that fit, it misses the free energy's thermal part by 12% on average (about 13-fold in a rate at 280 °C), and by far more with bulky ligands, so it's shifted to match a like calculated state where there is one. For a bulky precursor that is bonded or reacting on an insulator's layer, that shift instead comes from fits of ours to how tightly its structure is held, made on about 4,000 calculated states. With each face left out in turn, they miss those states' thermal part by 5% on average (about threefold in a rate at 250 °C). They're less sure in the most crowded states, and at a top that is no saddle. Every site is taken to cover 0.2 nm², to match the calculated one, to ignore its neighbours and to trap each molecule that strikes it while it's empty. Desorption follows from that by detailed balance. “At once” marks a constant over kT/h, about 10¹³ s⁻¹, where this theory fails and no spread is given. A reaction's rate is how fast an unreacted site is converted for good, if that were its only reaction. A product can fall back until its by-product leaves, or until a further step uses it up, which is assumed to take a second. Only the time that a site spends unreacted is counted, so a rate can exceed that step's. A layer's group that leaves as a molecule counts as lost only once it's in the gas. An H atom that splits off an arriving molecule on a metal is assumed not to return. The rate includes the wait for a molecule, so it can't exceed the collisions, and methods that all reach that limit may still differ on the barrier. Tunnelling, other conformers and a weakly bound molecule's free gliding are left out, so the spread isn't the whole error. These are single steps on an ideal face, and not rates of growth.", "celsius": [150, 250, 350], "pressures_Pa": {"precursor": 10, "inhibitor": 100, "co-reactant": 100}}, "surfaces": {"TiN(100)": {"is": "bare TiN(100)", "work_function_eV": {"r²SCAN+rVV10": 2.79}}, "SiO₂": {"is": "amorphous SiO₂ with 4.1 OH per nm²", "note": "This is one patch of 1.5 nm² of one glass, whose sites differ from each other and from other patches'. It has strained small rings, and hollows about 5 Å deep.", "slab's_band_edges_from_the_vacuum_eV": {"r²SCAN+rVV10": {"highest_filled": -8.15, "lowest_empty": -1.93}, "HSE06-D3(BJ)": {"highest_filled": -9.09, "lowest_empty": -1.75}}}}, "precursor_on_the_clean_surfaces": {"TiN(100)": {"cell": "1.16 nm², 104 atoms before the gas, 3×3 k-points and 540 eV", "whole_molecule": {"held_by": "2 bonds between its C and the face's Ti and 4 bonds between its O and the face's Ti", "shortest_distances_Å": {"its C to the face's Ti": 2.12, "its O to the face's Ti": 2.11}, "its_most_stretched_bond": "Mo–C, by 9%", "bader_charge_of_the_bound_molecule_e": -1.31, "binding_energy_eV": {"r²SCAN+rVV10": -1.66, "rev-vdW-DF2": -1.1, "optB88-vdW": -1.33, "spread": "0.56 eV (34%)"}, "vibrations": "calculated", "desorption": {"log10_prefactor_per_second_at_250_C": 19.5, "log10_rate_constant_per_second": {"r²SCAN+rVV10": [0.3, 4.0, 6.5], "rev-vdW-DF2": [7.0, 9.4, 11.0], "optB88-vdW": [4.2, 7.2, 9.1], "spread": [6.7, 5.4, 4.5]}}}, "fastest_reaction_by_r²SCAN+rVV10_at_250_C": {"equation": "Mo(CO)₆ → Mo(CO)₅* + CO* (one of its paths)", "doubts": ["Some of these results are doubtful; see the notes after them."], "sort": "scission of its Mo–CO bond", "lengths_at_its_top_Å": {"Mo–C, parting": 2.5}, "bader_charge_of_the_gas's_atoms_at_its_end_e": -1.59, "barrier_eV": {"r²SCAN+rVV10": 0.57, "rev-vdW-DF2": 0.53, "optB88-vdW": 0.51, "spread": "0.06 eV (11%)"}, "top_eV": {"r²SCAN+rVV10": -1.09, "rev-vdW-DF2": -0.57, "optB88-vdW": -0.82, "spread": "0.52 eV (48%)"}, "reaction_energy_eV": {"r²SCAN+rVV10": -2.49, "rev-vdW-DF2": -1.81, "optB88-vdW": -2.11, "spread": "0.68 eV (27%)"}, "vibrations": "calculated", "log10_prefactor_per_second_at_250_C": 13.7, "notes_on_the_results": {"doubts": ["Its saddle is DFT's version of a proposed path's top, and wasn't joined to the reactants and the product, so a higher one may lie on the way.", "Its reaction energy is that of a lower form of the product, to which no way was calculated."]}}, "log10_rate_of_the_fastest_reaction_per_site_per_second": {"r²SCAN+rVV10": [4.2, 4.2, 3.8], "rev-vdW-DF2": [4.1, 1.4, -1.3], "optB88-vdW": [4.2, 3.9, 1.1], "spread": [0.1, 2.8, 5.1]}, "other_reactions": [{"equation": "Mo(CO)₆ → MoC₆O₆*, with new covalent bonds", "no_result": "DFT followed it, but its top, its product or its rate was unsound, so its values are left out. As calculated it wasn't clearly faster than those that are given, though it might be."}, {"equation": "Mo(CO)₆ → Mo(CO)₅* + CO* (one of its paths)", "doubts": ["Some of these results are doubtful; see the notes after them."], "r²SCAN+rVV10": {"top_eV": -0.45, "reaction_energy_eV": -2.49}, "notes_on_the_results": {"doubts": ["Its saddle is very loose, or another motion's.", "Its reaction energy is that of a lower form of the product, to which no way was calculated."]}}]}, "SiO₂": {"cell": "1.45 nm², 101 atoms before the gas, 1×1 k-points and 540 eV", "whole_molecule": {"held_by": "2 hydrogen bonds between its O and the face's H", "shortest_distances_Å": {"its O to the face's H": 1.9}, "bader_charge_of_the_bound_molecule_e": 0.0, "binding_energy_eV": {"r²SCAN+rVV10": -0.76, "rev-vdW-DF2": -0.64, "optB88-vdW": -0.95, "HSE06-D3(BJ)": -0.89, "ωB97M-V": -0.78, "spread": "0.31 eV (41%)"}, "vibrations": "calculated", "desorption": {"log10_prefactor_per_second_at_250_C": 17.6, "log10_rate_constant_per_second": {"r²SCAN+rVV10": [9.9, 11.4, 12.3], "rev-vdW-DF2": [11.3, 12.5, "at once"], "optB88-vdW": [7.5, 9.5, 10.8], "HSE06-D3(BJ)": [8.3, 10.1, 11.3], "ωB97M-V": [9.6, 11.1, 12.2], "spread": [3.8, 3.0, null]}}}, "fastest_reaction_by_r²SCAN+rVV10_at_250_C": {"equation": "Mo(CO)₆ → Mo(CO)₅* + CO", "sort": "loss of its CO to the gas", "lengths_at_its_top_Å": {"Mo–C, parting": 3.02, "Mo–O, forming": 2.88}, "barrier_eV": {"r²SCAN+rVV10": 1.13, "rev-vdW-DF2": 1.16, "optB88-vdW": 1.09, "HSE06-D3(BJ)": 1.14, "ωB97M-V": 0.99, "spread": "0.17 eV (15%)"}, "top_eV": {"r²SCAN+rVV10": 0.37, "rev-vdW-DF2": 0.52, "optB88-vdW": 0.14, "HSE06-D3(BJ)": 0.25, "ωB97M-V": 0.22, "spread": "0.38 eV (103%)"}, "reaction_energy_with_the_by_product_in_the_gas_eV": {"r²SCAN+rVV10": 0.25, "rev-vdW-DF2": 0.41, "optB88-vdW": 0.06, "HSE06-D3(BJ)": 0.16, "ωB97M-V": 0.05, "spread": "0.36 eV (144%)"}, "desorption_barrier_of_the_by_product_eV": {"r²SCAN+rVV10": 0.11, "rev-vdW-DF2": 0.09, "optB88-vdW": 0.14, "HSE06-D3(BJ)": 0.12, "ωB97M-V": 0.11, "spread": "0.05 eV (45%)"}, "vibrations": "calculated", "log10_prefactor_per_second_at_250_C": 13.3}, "log10_rate_of_the_fastest_reaction_per_site_per_second": {"r²SCAN+rVV10": [-5.7, -4.7, -4.0], "rev-vdW-DF2": [-7.4, -6.1, -5.2], "optB88-vdW": [-2.9, -2.5, -2.1], "HSE06-D3(BJ)": [-4.2, -3.5, -3.0], "ωB97M-V": [-3.8, -3.2, -2.7], "spread": [4.5, 3.6, 3.1]}}}, "inhibitor_on_the_clean_surfaces": {"TiN(100)": {"cell": "1.16 nm², 104 atoms before the gas, 3×3 k-points and 510 eV", "whole_molecule": {"held_by": "1 bond between its N and the face's Ti", "shortest_distances_Å": {"its N to the face's Ti": 2.53}, "its_most_stretched_bond": "Si–N, by 3%", "bader_charge_of_the_bound_molecule_e": -0.07, "binding_energy_eV": {"r²SCAN+rVV10": -1.21, "rev-vdW-DF2": -0.98, "optB88-vdW": -1.16, "spread": "0.23 eV (19%)"}, "vibrations": "calculated", "desorption": {"log10_prefactor_per_second_at_250_C": 19.3, "log10_rate_constant_per_second": {"r²SCAN+rVV10": [6.1, 8.7, 10.4], "rev-vdW-DF2": [8.9, 10.9, 12.2], "optB88-vdW": [6.8, 9.2, 10.8], "spread": [2.8, 2.2, 1.8]}}}, "fastest_reaction_by_r²SCAN+rVV10_at_250_C": {"equation": "SiMe₃(NMe₂) → C₅H₁₄NSi* + H*, by C–H scission, on the face's metal atoms", "doubts": ["Some of these results are doubtful; see the notes after them."], "sort": "scission of one of its C–H bonds on the face's metal atoms", "lengths_at_its_top_Å": {"C–H, parting": 1.67}, "bader_charge_of_the_gas's_atoms_at_its_end_e": -1.1, "barrier_eV": {"r²SCAN+rVV10": 1.55, "rev-vdW-DF2": 1.55, "optB88-vdW": 1.56, "spread": "0.01 eV (1%)"}, "top_eV": {"r²SCAN+rVV10": 0.33, "rev-vdW-DF2": 0.57, "optB88-vdW": 0.41, "spread": "0.24 eV (73%)"}, "vibrations": "calculated", "log10_prefactor_per_second_at_250_C": 12.3, "notes_on_the_results": {"doubts": ["By r²SCAN+rVV10 at 250 °C its H could return within a second, so its rate holds only if that H is carried off."]}}, "log10_rate_of_the_fastest_reaction_per_site_per_second": {"r²SCAN+rVV10": [-4.5, -4.0], "rev-vdW-DF2": [-7.8, -6.7, -5.9], "optB88-vdW": [-5.9, -4.6]}, "other_reactions": [{"equation": "SiMe₃(NMe₂) → C₅H₁₄NSi* + H*, by C–H scission, with the H going to the face's N", "r²SCAN+rVV10": {"top_eV": -0.11}, "notes_on_the_results": {"doubts": ["At 250 °C its product mostly falls back."]}}, {"equation": "SiMe₃(NMe₂) → SiMe₃* + NMe₂*", "r²SCAN+rVV10": {"top_eV": 0.04}, "notes_on_the_results": {"doubts": ["At 250 °C its product mostly falls back."]}}]}, "SiO₂": {"cell": "1.45 nm², 101 atoms before the gas, 1×1 k-points and 540 eV", "whole_molecule": {"held_by": "1 hydrogen bond between its N and the face's H", "shortest_distances_Å": {"its N to the face's H": 1.61}, "its_most_stretched_bond": "Si–N, by 3%", "bader_charge_of_the_bound_molecule_e": 0.12, "binding_energy_eV": {"r²SCAN+rVV10": -1.08, "rev-vdW-DF2": -1.06, "optB88-vdW": -1.3, "HSE06-D3(BJ)": -1.18, "ωB97M-V": -1.06, "spread": "0.24 eV (22%)"}, "vibrations": "calculated", "desorption": {"log10_prefactor_per_second_at_250_C": 18.4, "log10_rate_constant_per_second": {"r²SCAN+rVV10": [6.5, 8.8, 10.3], "rev-vdW-DF2": [6.8, 9.0, 10.5], "optB88-vdW": [4.0, 6.7, 8.6], "HSE06-D3(BJ)": [5.4, 7.9, 9.6], "ωB97M-V": [6.9, 9.1, 10.6], "spread": [2.9, 2.4, 2.0]}}}, "fastest_reaction_by_r²SCAN+rVV10_at_250_C": {"equation": "O–H* + SiMe₃(NMe₂) → O–SiMe₃* + HNMe₂", "doubts": ["Some of these results are doubtful; see the notes after them."], "sort": "exchange of its NMe₂ with the face's O–H", "lengths_at_its_top_Å": {"O–H, parting": 2.16, "H–N, forming": 1.02, "Si–O, forming": 1.93}, "barrier_eV": {"r²SCAN+rVV10": 0.45, "rev-vdW-DF2": 0.48, "optB88-vdW": 0.43, "HSE06-D3(BJ)": 0.54, "ωB97M-V": 0.38, "spread": "0.16 eV (36%)"}, "top_eV": {"r²SCAN+rVV10": -0.64, "rev-vdW-DF2": -0.59, "optB88-vdW": -0.87, "HSE06-D3(BJ)": -0.64, "ωB97M-V": -0.68, "spread": "0.28 eV (44%)"}, "reaction_energy_with_the_by_product_in_the_gas_eV": {"r²SCAN+rVV10": -0.99, "rev-vdW-DF2": -0.92, "optB88-vdW": -1.02, "HSE06-D3(BJ)": -1.01, "ωB97M-V": -1.0, "spread": "0.10 eV (10%)"}, "desorption_barrier_of_the_by_product_eV": {"r²SCAN+rVV10": 0.51, "rev-vdW-DF2": 0.47, "optB88-vdW": 0.66, "HSE06-D3(BJ)": 0.54, "ωB97M-V": 0.54, "spread": "0.19 eV (37%)"}, "vibrations": "calculated", "log10_prefactor_per_second_at_250_C": 12.1, "notes_on_the_results": {"doubts": ["An approximate top stands in for its transition state, so its rate is rough.", "Its top is a saddle that a separate search of ours found, and wasn't converged again here."]}}, "log10_rate_of_the_fastest_reaction_per_site_per_second": {"r²SCAN+rVV10": [4.4, 3.3, 2.6], "rev-vdW-DF2": [3.8, 2.8, 2.2], "optB88-vdW": [5.2, 5.1, 4.4], "HSE06-D3(BJ)": [4.1, 3.3, 2.6], "ωB97M-V": [4.8, 3.7, 2.9], "spread": [1.4, 2.3, 2.2]}}}, "inhibitor_layers": {"TiN(100)": {"form": "a layer of SiC₅H₁₄N from SiMe₃(NMe₂), held by C–Ti and N–Ti bonds (SiMe₃(NMe₂) → SiC₅H₁₄N* + ½ H₂)", "doubts": ["Some of these results are doubtful; see the notes after them."], "molecules_in_the_cell": 4, "molecules_per_nm2": 2.2, "height_Å": 5.5, "bonds_to_the_face": {"C–Ti": {"for_each_molecule": 1.0, "mean_Å": 2.22}, "N–Ti": {"for_each_molecule": 1.0, "mean_Å": 2.41}}, "share_of_the_face_hidden_from_above": 0.92, "widest_opening_from_above_Å": 1.5, "widest_opening_with_one_missing_Å": 5.3, "energy_of_adding_the_first_eV": {"r²SCAN+rVV10": -0.99, "rev-vdW-DF2": -0.67, "optB88-vdW": -0.88, "spread": "0.32 eV (32%)"}, "notes_on_the_results": {"doubts": ["By r²SCAN+rVV10 this form wouldn't be taken up in 100 s at 100 Pa and then stay for a second, between 100 and 300 °C, so the layer may not form.", "The program warned of the cell with 1 molecule (density in vacuum).", "The program warned of the cell with 2 molecules (density in vacuum).", "The program warned of the cell with 3 molecules (density in vacuum).", "The program warned of the cell with 4 molecules (density in vacuum).", "The program warned of the cell with 5 molecules (density in vacuum).", "The program warned of the layer with a hole (density in vacuum)."]}}, "SiO₂": {"form": "a layer of SiC₃H₉ from SiMe₃(NMe₂), held by Si–O bonds, in place of some of the face's H (SiMe₃(NMe₂) + H* → SiC₃H₉* + C₂H₇N)", "molecules_in_the_cell": 4, "molecules_per_nm2": 2.8, "height_Å": 3.1, "bonds_to_the_face": {"Si–O": {"for_each_molecule": 1.0, "mean_Å": 1.67}}, "share_of_the_face_hidden_from_above": 0.79, "widest_opening_from_above_Å": 3.2, "widest_opening_with_one_missing_Å": 5.1, "face's_protons_left_in_the_cell": {"O–H": 2}, "energy_of_adding_the_first_eV": {"r²SCAN+rVV10": -1.06, "rev-vdW-DF2": -0.97, "optB88-vdW": -1.11, "HSE06-D3(BJ)": -1.12, "ωB97M-V": -1.06, "spread": "0.15 eV (14%)"}, "loss_by_heat": {"equation": "C₃H₉OSi* + H* → C₃H₁₀OSi", "doubts": ["Some of these results are doubtful; see the notes after them."], "top_eV": {"r²SCAN+rVV10": 1.49, "rev-vdW-DF2": 1.39, "optB88-vdW": 1.46, "HSE06-D3(BJ)": 1.59, "ωB97M-V": 1.52, "spread": "0.20 eV (13%)"}, "reaction_energy_with_the_by_product_in_the_gas_eV": {"r²SCAN+rVV10": 2.16, "rev-vdW-DF2": 1.95, "optB88-vdW": 2.21, "HSE06-D3(BJ)": 2.31, "ωB97M-V": 2.17, "spread": "0.36 eV (17%)"}, "vibrations": "calculated and estimated", "log10_rate_per_molecule_per_second": {"r²SCAN+rVV10": [-5.6, -1.4, 1.1], "rev-vdW-DF2": [-3.7, -0.4, 1.9], "optB88-vdW": [-6.0, -1.5, 1.2], "HSE06-D3(BJ)": [-7.2, -2.5, 0.2], "ωB97M-V": [-5.7, -1.7, 0.8], "spread": [3.5, 2.1, 1.7]}, "notes_on_the_results": {"doubts": ["Its top has no imaginary vibration among the atoms that were moved, so it's very flat, or needs more of the face to move.", "A path with a saddle 0.28 eV lower was passed over, for its poorer product or its other stages.", "The step C₃H₉OSi* + H* → C₃H₁₀OSi uses up a cell's 2 remaining acidic H, so by itself it can take at most 2 of its 4 molecules, and only thins the layer.", "The layer is crowded, in that its weakest molecule gains 0.4 eV less than a lone one in r²SCAN+rVV10. Any one molecule's loss can relieve that, so a fast loss may only thin the layer."]}}, "loss_by_H₂": {"equation": "C₃H₉Si* + H₂ → C₃H₁₀Si + H*", "doubts": ["Some of these results are doubtful; see the notes after them."], "top_eV": {"r²SCAN+rVV10": 2.46, "rev-vdW-DF2": 2.38, "optB88-vdW": 2.44, "HSE06-D3(BJ)": 2.45, "ωB97M-V": 2.59, "spread": "0.21 eV (9%)"}, "reaction_energy_with_the_by_product_in_the_gas_eV": {"rev-vdW-DF2": 1.13, "optB88-vdW": 1.4, "HSE06-D3(BJ)": 1.21, "ωB97M-V": 1.29}, "vibrations": "calculated", "log10_rate_per_molecule_per_second": {"rev-vdW-DF2": [-24.9, -19.4, -15.7], "optB88-vdW": [-25.6, -20.0, -16.1], "HSE06-D3(BJ)": [-25.7, -16.2], "ωB97M-V": [-27.4, -21.4, -17.4]}, "notes_on_the_results": {"doubts": ["The layer is crowded, in that its weakest molecule gains 0.4 eV less than a lone one in r²SCAN+rVV10. Any one molecule's loss can relieve that, so a fast loss may only thin the layer."]}}}}, "precursor_on_a_full_layer": {"TiN(100)": "It wasn't calculated, since this layer isn't shown to stay at any of these temperatures, by any of the methods.", "SiO₂": {"note": "These take the layer as given, though r²SCAN+rVV10 doesn't show it to stay at 350 °C.", "cell": "1.45 nm², with 149 atoms in the slab and its layer, 1×1 k-points and a cutoff of 540 eV", "not_searched": ["No attack on the inhibitor was searched, since none of the usual sorts suits it and this precursor."], "whole_molecule": {"held_by": "no bond or hydrogen bond, going by distances", "shortest_distances_Å": {"its O to an inhibitor's H": 2.59}, "height_of_its_Mo_above_the_undisturbed_layer's_highest_heavy_atom_Å": 1.8, "bader_charge_of_the_bound_molecule_e": -0.03, "binding_energy_eV": {"r²SCAN+rVV10": -0.55, "rev-vdW-DF2": -0.46, "optB88-vdW": -0.73, "HSE06-D3(BJ)": -0.62, "ωB97M-V": -0.6, "spread": "0.27 eV (49%)"}, "vibrations": "estimated", "desorption": {"log10_prefactor_per_second_at_250_C": 16.4, "log10_rate_constant_per_second": {"r²SCAN+rVV10": [11.2, 12.3, 12.9], "rev-vdW-DF2": [12.3, "at once", "at once"], "optB88-vdW": [9.0, 10.5, 11.4], "HSE06-D3(BJ)": [10.4, 11.5, 12.3], "ωB97M-V": [10.6, 11.8, 12.5], "spread": [3.3, null, null]}}}, "fastest_reaction_by_r²SCAN+rVV10_at_250_C": {"equation": "Mo(CO)₆ → Mo(CO)₅* + CO", "doubts": ["Its by-product was started where a simple model of dispersion holds it well, so it may bind more strongly elsewhere on the surface."], "sort": "loss of its CO to the gas", "lengths_at_its_top_Å": {"Mo–C, parting": 3.36, "Mo–O, forming": 3.71}, "barrier_eV": {"r²SCAN+rVV10": 2.13, "rev-vdW-DF2": 2.27, "optB88-vdW": 2.1, "HSE06-D3(BJ)": 2.21, "ωB97M-V": 1.93, "spread": "0.34 eV (16%)"}, "top_eV": {"r²SCAN+rVV10": 1.58, "rev-vdW-DF2": 1.81, "optB88-vdW": 1.37, "HSE06-D3(BJ)": 1.59, "ωB97M-V": 1.33, "spread": "0.48 eV (30%)"}, "reaction_energy_with_the_by_product_in_the_gas_eV": {"r²SCAN+rVV10": 1.04, "rev-vdW-DF2": 1.35, "optB88-vdW": 0.91, "HSE06-D3(BJ)": 1.09, "ωB97M-V": 0.73, "spread": "0.62 eV (60%)"}, "desorption_barrier_of_the_by_product_eV": {"r²SCAN+rVV10": 0.11, "rev-vdW-DF2": 0.1, "optB88-vdW": 0.15, "HSE06-D3(BJ)": 0.12, "ωB97M-V": 0.11, "spread": "0.05 eV (45%)"}, "vibrations": "estimated", "log10_prefactor_per_second_at_250_C": 12.2}, "log10_rate_of_the_fastest_reaction_per_site_per_second": {"r²SCAN+rVV10": [-20.0, -16.2, -13.7], "rev-vdW-DF2": [-22.7, -18.4, -15.5], "optB88-vdW": [-17.5, -14.2, -12.0], "HSE06-D3(BJ)": [-20.1, -16.3, -13.7], "ωB97M-V": [-17.0, -13.8, -11.6], "spread": [5.7, 4.6, 3.9]}}}, "precursor_on_a_layer_with_one_molecule_missing": {"TiN(100)": "It wasn't calculated, since this layer isn't shown to stay at any of these temperatures, by any of the methods.", "SiO₂": {"note": "These take the layer as given, though r²SCAN+rVV10 doesn't show it to stay at 350 °C.", "cell": "1.45 nm², with 137 atoms in the slab and its layer, 1×1 k-points and a cutoff of 540 eV", "not_searched": ["No attack on the inhibitor was searched, since none of the usual sorts suits it and this precursor."], "whole_molecule": {"held_by": "no bond or hydrogen bond, going by distances", "shortest_distances_Å": {"its C to an inhibitor's H": 2.68}, "height_of_its_Mo_above_the_undisturbed_layer's_highest_heavy_atom_Å": 1.0, "bader_charge_of_the_bound_molecule_e": -0.03, "binding_energy_eV": {"r²SCAN+rVV10": -0.6, "rev-vdW-DF2": -0.5, "optB88-vdW": -0.8, "HSE06-D3(BJ)": -0.69, "ωB97M-V": -0.66, "spread": "0.30 eV (50%)"}, "vibrations": "estimated", "desorption": {"log10_prefactor_per_second_at_250_C": 16.4, "log10_rate_constant_per_second": {"r²SCAN+rVV10": [10.6, 11.7, 12.4], "rev-vdW-DF2": [11.8, 12.7, "at once"], "optB88-vdW": [8.2, 9.8, 10.8], "HSE06-D3(BJ)": [9.5, 10.9, 11.8], "ωB97M-V": [9.9, 11.1, 12.0], "spread": [3.6, 2.9, null]}}}, "fastest_reaction_by_r²SCAN+rVV10_at_250_C": {"equation": "Mo(CO)₆ → Mo(CO)₅* + CO", "sort": "loss of its CO to the gas", "lengths_at_its_top_Å": {"Mo–C, parting": 3.15, "Mo–O, forming": 3.05}, "barrier_eV": {"r²SCAN+rVV10": 1.4, "rev-vdW-DF2": 1.46, "optB88-vdW": 1.36, "HSE06-D3(BJ)": 1.43, "ωB97M-V": 1.3, "spread": "0.16 eV (11%)"}, "top_eV": {"r²SCAN+rVV10": 0.8, "rev-vdW-DF2": 0.95, "optB88-vdW": 0.56, "HSE06-D3(BJ)": 0.74, "ωB97M-V": 0.64, "spread": "0.39 eV (49%)"}, "reaction_energy_with_the_by_product_in_the_gas_eV": {"r²SCAN+rVV10": 0.72, "rev-vdW-DF2": 0.86, "optB88-vdW": 0.54, "HSE06-D3(BJ)": 0.67, "ωB97M-V": 0.5, "spread": "0.36 eV (50%)"}, "desorption_barrier_of_the_by_product_eV": {"r²SCAN+rVV10": 0.18, "rev-vdW-DF2": 0.15, "optB88-vdW": 0.24, "HSE06-D3(BJ)": 0.19, "ωB97M-V": 0.2, "spread": "0.09 eV (50%)"}, "vibrations": "calculated and estimated", "log10_prefactor_per_second_at_250_C": 12.8}, "log10_rate_of_the_fastest_reaction_per_site_per_second": {"r²SCAN+rVV10": [-10.1, -8.2, -6.8], "rev-vdW-DF2": [-12.0, -9.6, -8.0], "optB88-vdW": [-7.3, -5.9, -4.9], "HSE06-D3(BJ)": [-9.4, -7.6, -6.3], "ωB97M-V": [-8.2, -6.6, -5.5], "spread": [4.7, 3.7, 3.1]}}}, "comparison": {"about": "These are calculated steps on ideal slabs, and no forecast of whether or where a film grows, even where the methods agree. A rule that we built on such steps called 22 of 50 published cases of selective deposition rightly (44%), where always saying “no selectivity” gets 25. What follows comes from the same states as the rates above. The precursor's uptake is how often an empty site gains it for at least a second. Where the bound molecule stays that long, every collision is assumed to count, less any that a calculated saddle before that state turns back. Otherwise it's the collisions times the chance of its likeliest reaction that leaves its central atom there. It has a range where a product can fall back or carry that atom off, or where the whole molecule, if it ignored its neighbours, would fill most sites but leaves within a second, as the further step that uses that state up takes a second or no time. Where r²SCAN+rVV10 has a by-product leave within that second, its calculated exit is the further step, and gives no range. By our own criterion the inhibitor stays where a lone molecule takes the layer's form within 100 s at 100 Pa, and then can't return to the gas within a second. A form that loses an H to a metal, or an acidic one to a bare metallic nitride's N or a metal's adsorbed O (whose hop to the metal is assumed), stays instead unless it's over 0.2 eV uphill in free energy, with that H adsorbed or gone as H₂ at 0.1 Pa, and always where we lack the H's energy. The layer is then taken to be complete, unless heat removes one of its molecules, or takes one over the top of a scission on a metal (other than a β hydrogen's), within a second, which may only thin it, and the precursor then has no rate. Nor has it where a form that wouldn't last crosses such a top, or loses one of two fragments other than H, sooner than it returns to the gas. Otherwise, where no form stays the surface is taken to be clean, though a few molecules may still break there, and where only another form does, whose layer wasn't calculated, the precursor has no rate. A layer is full by our own cut-off on what a further molecule gains, and a missing molecule's site is as it was before the inhibitor came. Further bonds, cross-links and reactions of a molecule's leftover ligands are left out, and only a few sorts of loss were searched. A form that has given off a by-product is assumed not to return, though on a hydroxylated oxide it might, by taking a neighbouring OH's proton.", "the_inhibitor's_fate": {"TiN(100)": {"r²SCAN+rVV10": ["reacts too slowly to stay", "reacts too slowly to stay", "reacts too slowly to stay"], "rev-vdW-DF2": ["reacts too slowly to stay", "reacts too slowly to stay", "reacts too slowly to stay"], "optB88-vdW": ["reacts too slowly to stay", "reacts too slowly to stay", "reacts too slowly to stay"]}, "SiO₂": {"r²SCAN+rVV10": ["stays", "stays", "is thinned by heat"], "rev-vdW-DF2": ["stays", "stays", "is thinned by heat"], "optB88-vdW": ["stays", "stays", "is thinned by heat"], "HSE06-D3(BJ)": ["stays", "stays", "is thinned by heat"], "ωB97M-V": ["stays", "stays", "is thinned by heat"]}}, "log10_of_the_precursor's_uptake_on_TiN(100)_over_that_on_SiO₂": {"without the inhibitor": {"r²SCAN+rVV10": [9.9, 8.8, 7.8], "rev-vdW-DF2": [11.5, "7.5 to 9.5", "3.9 to 7.8"], "optB88-vdW": [7.1, 6.4, "3.2 to 6.1"], "spread": [4.4, 3.1, 4.6]}}, "at_250_C": {"the inhibitor": "By r²SCAN+rVV10, on TiN(100) the inhibitor reacts too slowly to stay, and on SiO₂ it stays. On TiN(100) the inhibitor would react in about 10^4.5 s, so a longer dose or a slightly lower barrier would leave some of it. On SiO₂ the inhibitor's own barrier is rough, as its top is no saddle. On SiO₂ heat removes a better-held molecule of the layer in very roughly 10^1 s (C₃H₉OSi* + H* → C₃H₁₀OSi, +2.2 eV), but that uses up the acidic H, and so only thins it. What that leaves can differ from the calculated gap. On SiO₂ one more molecule would still lower the free energy, by about 0.5 eV. On SiO₂ our full layer is denser than most measured trimethylsilyl layers on silica, so a real one may block far less.", "without the inhibitor": "By r²SCAN+rVV10, on TiN(100) the precursor is taken up by reacting (Mo(CO)₆ → Mo(CO)₅* + CO* (one of its paths)), at about 10^4 s⁻¹. On TiN(100) part of that reaction's way has no calculated top, so the rate may be too high. On SiO₂ the precursor is taken up by reacting (Mo(CO)₆ → Mo(CO)₅* + CO), at about 10^-5 s⁻¹. Its calculated uptake is at least tenfold faster on TiN(100) by all 3 methods."}}}